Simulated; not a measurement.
{"formula": "PbCrO4", "space_group": "P2_1/c", "property": "relaxed structure and ground state", "method": {"name": "r²SCAN0", "program": "dft", "in_general": "The crystal is relaxed with density functional theory in a plane-wave PAW code, using r²SCAN0, a hybrid of r²SCAN with a quarter of exact exchange, with spin. DFT starts from a learned potential's guess (PET-MAD or PET-OMat) where that lies near the starting structure, and from the starting structure too where the guess goes far. A few collinear magnetic orders are tried wherever a moment survives, and the relaxation keeps the starting symmetry unless such an order lowers it. All this is at 0 K, for perfectly ordered crystals, without zero-point energy, spin–orbit coupling, a Hubbard U or long-range dispersion forces. Here r²SCAN relaxes each crystal first and searches its magnetic orders. r²SCAN0 then relaxes it again on a coarser k-mesh, and its energy is corrected to the usual mesh by the change that r²SCAN shows between the two. In HSE06, where we tested it, that leaves an error of about 2 meV per atom in an insulator, and up to 20 in a metal. Where both functionals give a crystal no moments and a gap of over 0.15 eV, and r²SCAN shows that the coarser mesh displaces its structure, that is corrected in the same way.", "caveats": ["Spin–orbit coupling, which is left out, may narrow this gap. In our tests on 186 insulators with lead, pooled over methods from PBE and r²SCAN to hybrids and G₀W₀, it took 0.3 eV off the gap in the median, and up to 1.4."]}, "values": {"volume_Å3_per_atom": 14.59, "density_g_per_cm3": 6.13, "formation_energy_eV_per_atom": -1.444, "band_gap_eV": 3.93, "least_direct_gap_eV": 4.01, "magnetic_order": "none"}, "structure": {"cell": {"a": 6.787, "b": 7.406, "c": 8.748, "beta": 127.22}, "sites": [["Pb", "4e", 0.1843, 0.1377, 0.2877], ["Cr", "4e", 0.3209, 0.6632, 0.2017], ["O", "4e", 0.1461, 0.6594, 0.6299], ["O", "4e", 0.1951, 0.5074, 0.2456], ["O", "4e", 0.3499, 0.5997, 0.0363], ["O", "4e", 0.4024, 0.2085, 0.1131]], "relaxed_in": "r²SCAN0", "starting_structure": "a measured one from the Crystallography Open Database", "before_relaxation": {"space_group": "P2_1/c", "cell": {"a": 6.799, "b": 7.438, "c": 8.727, "beta": 127.11}, "sites": [["Pb", "4e", 0.1756, 0.1455, 0.2787], ["Cr", "4e", 0.3192, 0.6636, 0.2011], ["O", "4e", 0.1355, 0.6575, 0.6245], ["O", "4e", 0.1964, 0.5042, 0.2538], ["O", "4e", 0.3437, 0.5999, 0.0295], ["O", "4e", 0.396, 0.2141, 0.1141]]}}, "measured": ["Measured at an unlisted temperature: a = 6.799 Å, b = 7.438 Å, c = 8.727 Å and β = 127.11° (Effenberger and Pertlik, Zeitschrift für Kristallographie, 1986; COD 9015975). The relaxed volume is 0.5% smaller. In the measured cell, the relaxed fractional coordinates put every atom within 0.09 Å of its measured place."], "notes_on_the_results": {"notes": ["Relaxed PbCrO₄: space group P2_1/c, 24 atoms in the primitive cell, 14.59 Å³ per atom, 6.13 g/cm³", "Neighbours: Pb has 8 O at 2.48 to 2.91 Å [1 more O at 3.12 Å]. Cr has 4 O (2 at 1.61, 1 at 1.62 and 1 at 1.64 Å) [CrO₄ tetrahedron, angles 105 to 112°]. O1 has 1 Cr at 1.62 Å and 2 Pb at 2.53 and 2.91 Å. O2 has 1 Cr at 1.61 Å and 2 Pb at 2.60 and 2.77 Å. O3 has 1 Cr at 1.64 Å and 2 Pb at 2.48 and 2.56 Å. O4 has 1 Cr at 1.61 Å and 2 Pb at 2.55 and 2.75 Å. The shortest Pb–Cr distance is 3.31 Å.", "Formation energy: −1.444 eV per atom, from fcc Pb (space group Fm-3m), antiferromagnetic bcc Cr (space group Im-3m) and O₂ molecules.", "Magnetism: no moments. No lower state with moments came from a search in r²SCAN, or from a start with high spins in r²SCAN0.", "r²SCAN had relaxed the crystal to 14.69 Å³ per atom.", "Band gap (r²SCAN0): 3.93 eV, indirect, from a point near k = (0.45, 0, −0.29) to the zone-boundary point k = (0.5, 0, 0). The least direct gap is 4.01 eV, at a point near k = (0.48, 0.01, −0.16). Spin–orbit coupling, which is left out, may narrow this gap. In our tests on 186 insulators with lead, pooled over methods from PBE and r²SCAN to hybrids and G₀W₀, it took 0.3 eV off the gap in the median, and up to 1.4. On this structure r²SCAN's gap is 2.22 eV, and its least direct gap is 2.30 eV. Here k is in the reciprocal axes of the conventional cell."]}, "run_times": {"this_calculation": ["The learned potential PET-OMat, first guess at the structure, which DFT may not use (24 atoms): 9 s on 4 vCPUs (AMD EPYC).", "r²SCAN single point, 2 runs (24 atoms): 14 s (120 k-points) and 20 s (36 k-points, spin-polarised) on 16 vCPUs.", "r²SCAN single point (24 atoms, 20 k-points): 10 s on 4 vCPUs (Intel Xeon).", "r²SCAN relaxation, 2 runs (24 atoms): 9 s (120 k-points, 2 steps) and 10 s (36 k-points, 8 steps) on 16 vCPUs (AMD EPYC).", "r²SCAN0 single point, 2 runs (24 atoms, 20 k-points): 19 s and 71 s (spin-polarised) on 16 vCPUs.", "PBEsol+U single point (24 atoms, 8 k-points, spin-polarised): 22 s on 4 vCPUs (Intel Xeon).", "r²SCAN0 single point (24 atoms, 20 k-points, spin-polarised): 4.3 min on 16 vCPUs (AMD EPYC).", "r²SCAN0 relaxation (24 atoms, 20 k-points, 7 steps): 1.8 min on 16 vCPUs (Intel Xeon).", "r²SCAN single point with band energies, 3 runs (24 atoms, 36 k-points): from 8 s (bands at 15 k-points) to 15 s (bands at 90 k-points) on 16 vCPUs, summing to 34 s.", "r²SCAN0 single point with band energies (24 atoms, 36 k-points, bands at 2 k-points): 34 s on 16 vCPUs (AMD EPYC).", "Together these used 2.6 vCPU-hours."]}}